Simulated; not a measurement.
{"formula": "CaMgAuZn", "space_group": "F-43m", "property": "optical response and colour of a metal", "method": {"name": "r²SCAN", "program": "dft", "known_error": "In our tests on 21 metals, its reflectance near 633 nm missed the measured one by 4 percentage points in the median, but by 19 to 28 in copper, TiN and AuAl₂, and in an earlier test by 38 in VN."}, "notes": ["The spectrum is that of independent particles, without local fields or spin–orbit coupling. The free electrons' damping isn't calculated, but taken as 0.1 eV. The transitions between bands are smeared by 0.1 eV, and their lifetimes, which would smooth peaks and dips, are left out.", "A reflectance is a flat surface's at normal incidence, and the colour is that of its mirror reflection in daylight. They and ε are means over polarisations. The film is free-standing and has that mean ε, and the sunlight is AM1.5G. The sphere is far smaller than the wavelength, and a value for a range is a mean over photon energy.", "r²SCAN puts the filled d bands of Au too high, so any transitions from them begin too low, in a true metal by some tenths of an eV.", "The lowest plasmon is taken as the first energy at which ε₁ rises through zero with an ε₂ under 2, or under 5 if that zero is sharp. The strongest peak of energy loss can lie far higher. Over 8 eV ε₁ often grazes zero, so the plasmon can be many eV wide, and another zero could have counted. Its energy hasn't been tested against measurement."], "structure": {"cell": {"a": 6.905}, "sites": [["Ca", "4a", 0, 0, 0], ["Mg", "4b", 0.5, 0.5, 0.5], ["Au", "4c", 0.25, 0.25, 0.25], ["Zn", "4d", 0.75, 0.75, 0.75]], "relaxed_in": "r²SCAN", "starting_structure": "a calculated one from the Alexandria database"}, "values": {"unscreened_plasma_energy_of_free_electrons_eV": 6.91, "lowest_plasmon_eV": 11.49, "interband_onset_eV": null, "reflectance_percent": {"450 nm": 72, "550 nm": 85, "633 nm": 87, "650 nm": 88}, "permittivity_at_633_nm": {"ε1": -17, "ε2": 5.1}, "interband_ε2": {"0.5 eV": 106, "0.75 eV": 63, "1 eV": 25, "1.25 eV": 12, "1.5 eV": 7.8, "2 eV": 4.2, "3 eV": 2.7, "5 eV": 5.1}, "plasmonic_quality_−ε1/ε2_at_633_nm": 3.3, "colour_CIELAB": {"L*": 94, "a*": -2, "b*": 9, "C*": 10}, "sunlight_absorbed_by_an_opaque_piece_percent": 16, "daylight_through_a_10_nm_film_percent": 49, "absorption_of_a_small_sphere_in_water_um2_per_um3": {"400 to 700 nm": 40, "700 to 1350 nm": 1.5}, "mean_interband_ε2_from_800_to_2500_nm": 38}, "ground_state": {"method": "r²SCAN", "program": "dft", "energy_above_hull_meV_per_atom": 125, "magnetic_order": "none"}, "notes_on_the_results": {"notes": ["The mean ε₁ first rises through zero at 3.87 eV, but with an ε₂ of 4.6 that is too damped to count as a plasmon. With such a loss a zero counts only if its width is under a fifth of its energy, and this one's width is more than that energy. The lowest zero that is sharp, or has little loss, is the plasmon at 11.49 eV.", "Up to 8 eV, the mean ε₂ of the transitions between bands has a local peak of 5.6 at 4.7 eV. It is already over 1 at 0.3 eV, the lowest energy that is looked at, so no onset is given. A clear window, in which it stays under 1 just above the plasmon, is looked for only where the plasmon lies under 5 eV.", "Between 0.5 and 5 eV, a small sphere of it in water absorbs with its most prominent peak at 3.06 eV, where its cross-section for each volume is 113 μm² per μm³ and ε is −3.4 + 2.9i. The sphere's plasmon needs ε₁ near −3.5 and a small ε₂."]}, "run_times": {"this_property": ["r²SCAN single point with independent-particle optics (4 atoms, 9×9×9 k-mesh, 57 bands, k·p interpolation between the k-points): 19 s on 4 vCPUs (AMD EPYC)."]}}